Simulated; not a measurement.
{"formula": "Ba2AlSbO6", "space_group": "Fm-3m", "property": "surface energy and band edges", "of": {"face": "(1 1 1)", "termination": "half a plane of Al, with BaO3 at 1.14 Å beneath it as cut"}, "method": {"name": "r²SCAN on a slab, with HSE06 for the band edges that are marked so", "program": "dft", "known_error": "In our tests on ten faces, ionisation energies were on average 0.4 eV off in HSE06 and 0.8 in r²SCAN, and up to 1.1 and 1.7 too low (MgO), and seven faces' affinities 0.3 and 0.4 eV off on average, and up to 0.9 and 1.2; the surface energy is untested."}, "notes": ["The band edges are the crystal's own, and leave out the face's states in the gap.", "The cut leaves half of one plane on each side, and a face that ends in a whole plane can have very different values.", "The cut breaks 21.8 Ba–O (2.82 Å) and 10.9 Al–O (1.97 Å) bonds per nm², for the two new faces together.", "The slab is bare and stoichiometric. A learned potential (PET-OMat) chose its cut and starting positions, from which r²SCAN relaxed it, with its middle held. A reconstruction may have been missed.", "The values leave out spin–orbit coupling.", "The remaining notes are on the crystal's structure and ground state.", "The gap in r²SCAN is typically 20 to 30% too narrow, by our tests."], "values": {"surface_energy_J_per_m2": 1.38, "ionisation_energy_eV": 4.49, "electron_affinity_eV": 2.18, "ionisation_energy_hse06_eV": 5.22, "electron_affinity_hse06_eV": 1.95, "gap_at_face_eV": 1.8, "filled_surface_states_above_valence_top_eV": 0.51, "tensile_surface_stress_averaged_over_directions_N_per_m": -2.4, "outer_atoms_move_out_from_slab_middle_A": {"Al": -0.73}}, "structure": {"cell": {"a": 7.971}, "sites": [["Ba", "8c", 0.25, 0.25, 0.25], ["Al", "4a", 0, 0, 0], ["Sb", "4b", 0.5, 0.5, 0.5], ["O", "24e", 0.2477, 0, 0]], "relaxed_in": "r²SCAN", "starting_structure": "a calculated one from the Alexandria database", "slab": {"atoms": 100, "thickness_A": 23.0, "surface_cell": {"a": 5.64, "b": 9.76, "gamma": 90.0}}}, "ground_state": {"method": "r²SCAN", "program": "dft", "energy_above_hull_meV_per_atom": 14, "magnetic_order": "none"}, "notes_on_the_results": {"notes": ["The remaining notes are on the crystal's structure and ground state.", "Another structure of this formula, one from our own calculations in space group R-3m, lies 9 meV per atom below the crystal."]}, "run_times": {"this_property": ["The learned potential PET-OMat, first guess at the structure, which DFT may not use (10 atoms): 9 s on 4 vCPUs (AMD EPYC).", "The learned potential PET-OMat, screening and relaxations of candidate slabs, 3 runs (at most 128 atoms): from 37 s (1 face) to 5.5 min (8 faces) on 16 vCPUs (AMD EPYC), summing to 8.3 min.", "r²SCAN relaxation in a fixed cell, 8 runs (cell with vacuum): from 10 s (50 atoms, 9 k-points, 6 steps) to 76 s (160 atoms, 3 k-points, 7 steps) on 16 vCPUs (AMD EPYC), summing to 4.6 min.", "r²SCAN single point, 8 runs (cell with vacuum): from 16 s (50 atoms, 25 k-points) to 2.1 min (160 atoms, 8 k-points) on 16 vCPUs (AMD EPYC), summing to 5.3 min.", "r²SCAN single point, 9 runs: from 11 s (10 atoms, 112 k-points) to 53 s (50 atoms, 16 k-points, cell with vacuum) on 4 vCPUs (AMD EPYC), summing to 3.9 min.", "r²SCAN single point with band energies, 4 runs (cell with vacuum): from 35 s (50 atoms, 25 k-points, bands at 17 k-points) to 3.8 min (160 atoms, 8 k-points, bands at 13 k-points) on 16 vCPUs (AMD EPYC), summing to 6.3 min.", "r²SCAN single point with band energies (10 atoms, 4×4×4 k-mesh, bands at 1 k-point): 6 s on 4 vCPUs (AMD EPYC).", "HSE06 single point (10 atoms, 4×4×4 k-mesh): 8 s on 16 vCPUs (AMD EPYC).", "HSE06 single point, 4 runs (cell with vacuum): from 24 s (30 atoms, 9 k-points) to 3.1 min (100 atoms, 3 k-points) on 16 vCPUs (AMD EPYC), summing to 5.3 min.", "Together these used 8.3 vCPU-hours.", "These runs were for 4 cuts of its faces together."]}}